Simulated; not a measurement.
{"formula": "La2Si4CN6", "space_group": "Pnma", "property": "electric field gradients and quadrupole couplings", "method": {"name": "r²SCAN", "program": "dft", "known_error": "In our tests on 74 crystals, 83 quadrupole couplings of various elements lay typically 10% from the measured ones, and within 25% four times in five, though small ones can be far off."}, "notes": ["The gradients are for atoms at rest. Vzz is the tensor's principal value of largest size. A coupling is the size of eQVzz/h, for the isotope's tabulated quadrupole moment Q (Stone, IAEA, INDC(NDS)-0833, 2021). A site's number counts its element's sites in the structure's order.", "The remaining notes are on the crystal's structure and ground state.", "The gap in r²SCAN is typically 20 to 30% too narrow, by our tests."], "caution": "Some of these results are doubtful; see the notes after them.", "values": {"sites": {"La1": {"Vzz_1e21_V_per_m2": -18.6, "asymmetry": 0.05, "isotope": "139La", "quadrupole_coupling_size_MHz": 92.6, "highest_NQR_line_MHz": 19.8}, "La2": {"Vzz_1e21_V_per_m2": -14.6, "asymmetry": 0.6, "isotope": "139La", "quadrupole_coupling_size_MHz": 72.6, "highest_NQR_line_MHz": 15.0}, "Si1": {"Vzz_1e21_V_per_m2": 1.2, "asymmetry": 0.39}, "Si2": {"Vzz_1e21_V_per_m2": -0.48, "asymmetry": 0.31}, "Si3": {"Vzz_1e21_V_per_m2": 1.12, "asymmetry": 0.21}, "C": {"Vzz_1e21_V_per_m2": -0.27, "asymmetry": 0.85}, "N1": {"Vzz_1e21_V_per_m2": 1.97, "asymmetry": 0.75, "Vzz_axis": "along b", "isotope": "14N", "quadrupole_coupling_size_MHz": 0.972, "highest_NQR_line_MHz": 0.911}, "N2": {"Vzz_1e21_V_per_m2": -1.63, "asymmetry": 0.48, "Vzz_axis": "at 45° to its shortest bond (to Si)", "isotope": "14N", "quadrupole_coupling_size_MHz": 0.805, "highest_NQR_line_MHz": 0.701}, "N3": {"Vzz_1e21_V_per_m2": 2.29, "asymmetry": 0.96, "Vzz_axis": "at 45° to its shortest bond (to Si)", "isotope": "14N", "quadrupole_coupling_size_MHz": 1.13, "highest_NQR_line_MHz": 1.12}, "N4": {"Vzz_1e21_V_per_m2": 2.51, "asymmetry": 0.47, "Vzz_axis": "at 29° to its shortest bond (to Si)", "isotope": "14N", "quadrupole_coupling_size_MHz": 1.24, "highest_NQR_line_MHz": 1.08}}}, "structure": {"cell": {"a": 10.179, "b": 6.014, "c": 10.551}, "sites": [["La", "4c", 0.05, 0.25, 0.1047], ["La", "4c", 0.4089, 0.25, 0.0612], ["Si", "4c", 0.0172, 0.25, 0.7399], ["Si", "4c", 0.2972, 0.25, 0.5758], ["Si", "8d", 0.2275, 0.0037, 0.3305], ["C", "4c", 0.2047, 0.25, 0.7369], ["N", "4c", 0.2693, 0.25, 0.2545], ["N", "4c", 0.4648, 0.25, 0.6069], ["N", "8d", 0.0548, 0.5206, 0.3335], ["N", "8d", 0.2225, 0.51, 0.9871]], "relaxed_in": "r²SCAN", "starting_structure": "a calculated one from the Materials Project"}, "ground_state": {"method": "r²SCAN", "program": "dft", "energy_above_hull_meV_per_atom": 0, "magnetic_order": "none"}, "notes_on_the_results": {"notes": ["By Löwdin's projections, N1's p orbital along the axis of Vzz holds 1.42 electrons, and the two across it 1.53 each on average; N3's p orbital along the axis of Vzz holds 1.42 electrons, and the two across it 1.53 each on average; N4's p orbital along the axis of Vzz holds 1.41 electrons, and the two across it 1.54 each on average. These counts move charge from anions to cations, so they compare only between sites with like neighbours, and to about 0.03 electron. In our tests an imbalance of under 0.2 electron followed the gradient poorly.", "Where the asymmetry is near 1, Vzz's sign and axis say little."]}, "run_times": {"this_property": ["r²SCAN single point with electric field gradients (52 atoms, 60 k-points): 10 s on 16 vCPUs (AMD EPYC).", "r²SCAN single point (52 atoms, 60 k-points): 31 s on 16 vCPUs (AMD EPYC).", "Together these used 11 vCPU-minutes."]}}